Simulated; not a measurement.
{"formula": "Mg2Zn3SeS4", "space_group": "I-4m2", "property": "Pockels effect", "method": {"name": "r²SCAN perturbation theory for χ⁽²⁾, the Raman tensors, the Born charges and the vibrations at Γ, in a clamped cell at 0 K and at low optical frequency", "program": "The DFT code, with our own scripts for combining those by Veithen, Gonze and Ghosez's formula", "known_error": "In our tests on ten bulk crystals with gaps over 1.5 eV in r²SCAN, a main entry was typically 16% from the measured one and 0.6 to 1.3 times it, but three or four times off against films of AlN and GaN, and other entries were rougher."}, "notes": ["r is in Voigt's notation, with x, y and z along a, b and c. Symmetry gives the entries that aren't listed, and all change sign in the inverted crystal.", "Each largest value is over all polarisations of the light and directions of the field. The field's sense, which isn't given, is the one that makes r positive, and its parts' signs follow that.", "A field E changes the refractive index n by −n³rE/2.", "The remaining notes are on the crystal's structure and ground state.", "The gap in r²SCAN is typically 20 to 30% too narrow, by our tests."], "values": {"largest_r_pm_per_V": 1.2, "largest_n3r_pm_per_V": 12.7, "largest_n3r_over_the_permittivity_along_the_field_pm_per_V": 1.67, "of_the_largest_r": {"light_polarised": "at θ = 63° from z and φ = 0° from x", "field": "at θ = 40° from z and φ = 0° from x", "electrons_part_pm_per_V": 1.13, "ions_part_pm_per_V": 0.07, "clamped_permittivity_along_the_field": 7.68, "vibrations_that_give_most": [{"frequency_cm-1": 275, "part_pm_per_V": 0.09, "kinetic_energy": "64% on S, 24% on Zn and 11% on Se"}, {"frequency_cm-1": 284, "part_pm_per_V": -0.08, "kinetic_energy": "57% on Mg, 23% on S and 15% on Se"}, {"frequency_cm-1": 260, "part_pm_per_V": 0.05, "kinetic_energy": "64% on S and 26% on Zn"}]}, "of_the_largest_n3r_over_the_permittivity": {"light_polarised": "at θ = 69° from z and φ = 0° from x", "field": "at θ = 30° from z and φ = 0° from x", "refractive_index": 2.2, "r_pm_per_V": 1.19, "electrons_part_pm_per_V": 1.08, "ions_part_pm_per_V": 0.11, "clamped_permittivity_along_the_field": 7.61, "vibrations_that_give_most": [{"frequency_cm-1": 275, "part_pm_per_V": 0.11, "kinetic_energy": "64% on S, 24% on Zn and 11% on Se"}, {"frequency_cm-1": 284, "part_pm_per_V": -0.05, "kinetic_energy": "57% on Mg, 23% on S and 15% on Se"}]}, "r_pm_per_V": {"r13": 1.16, "r51": 0.95}, "electrons_parts_pm_per_V": {"r13": 0.99, "r51": 1.01}, "ions_parts_pm_per_V": {"r13": 0.17, "r51": -0.06}, "refractive_indices_for_light_polarised": {"across c": 2.205, "along c": 2.173}}, "structure": {"cell": {"a": 3.917, "c": 27.898}, "sites": [["Mg", "4e", 0, 0, 0.1925], ["Zn", "2a", 0, 0, 0], ["Zn", "4e", 0, 0, 0.4066], ["Se", "2c", 0, 0.5, 0.25], ["S", "4f", 0, 0.5, 0.0467], ["S", "4f", 0, 0.5, 0.6403]], "relaxed_in": "r²SCAN", "starting_structure": "a calculated one, made by putting other elements into a structure from the Materials Project or the Crystallography Open Database and relaxing it with the learned potential PET-OMat"}, "ground_state": {"method": "r²SCAN", "program": "dft", "energy_above_hull_meV_per_atom": 41, "magnetic_order": "none"}, "notes_on_the_results": {"notes": ["The electrons' response keeps r²SCAN's own gap, which is about 3.0 eV on its k-mesh, though a mesh can miss the band edges. The cell is clamped, as above its acoustic resonances, so the part that a piezoelectric strain adds is left out.", "The product n³r is largest for about the same light and field as r."]}, "run_times": {"this_property": ["r²SCAN DFPT Raman tensors and χ⁽²⁾ with their ground state (10 atoms, 49 k-points, 200-point k-mesh for the density and further k-points of its own for the field's response): 91 s on 16 vCPUs (AMD EPYC).", "r²SCAN DFPT Γ-point phonons, permittivity and Born charges with their ground state (10 atoms, 81 k-points, further k-points of its own for the field's response): 51 s on 4 vCPUs (AMD EPYC 9R45).", "Together these used 28 vCPU-minutes."]}}